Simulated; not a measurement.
{"material": "R-3c InF₃(10-14) on Ia-3 Y₂O₃(110)", "family": "junctions of semiconductors and insulators", "design": {"substrate": "Y2O3", "film": "InF3", "fit": 1}, "method": "One abrupt interface between two stoichiometric slabs in vacuum, at 0 K, with the film strained to the substrate. Indices are on the axes of each space group's standard setting. Each crystal was relaxed beforehand in r²SCAN+rVV10 in VASP. The learned potential PET-MAD ranked its faces and endings, and with D3 chose the arrangement, and but for magnetic metals and some other magnets set the film's thinning and inner displacements and each slab's far face, which DFT holds as they are. r²SCAN+rVV10 in our DFT code (PAW, 480 eV, dipole correction) relaxed up to 6 Å on each side of the interface, and the same atoms of each slab alone, for up to three pairs of endings. The values are those of the pair with the highest work of separation less the cost of its two cuts, which is the potential's less what the bare slabs gain in DFT. Band edges are those of the unstrained bulk crystals in HSE06, plus any spin–orbit shift from r²SCAN in VASP, lined up by the atoms' potentials in each slab's middle, and followed to the interface along any field there.", "check_against_measurements": {"summary": "The valence offsets were compared with published measurements on 103 pairs, whatever face was measured, and the conduction offsets on 40, many of them derived from measured gaps. They were 0.91 and 0.93 eV off (root mean square). Half of the valence offsets were within 0.38 eV, but 19 missed by over 1 eV, and the worst by 3.9 eV. Sorted afterwards, those with a face that is said to be made neutral by a partly filled plane, or with a warning of a field, did no better than predicting no change, and those with a gap of over 6 eV were about 1.2 eV off. The work and the dipole are unchecked. About a fifth of the library was added after this comparison: most of its magnets, ordered alloys and semimetals, every crystal of over 24 atoms, and those with Pr, Nd or a noble gas.", "properties": {"valence offset": {"bar": "missed, with a mean error in a change of 0.92 eV, against a bar of 0.35 and 1.76 for predicting no change", "least_change_taken_as_resolved": "0.95 eV"}, "conduction offset": {"bar": "missed, with a mean error in a change of 0.70 eV, against a bar of 0.35 and 1.42 for predicting no change", "least_change_taken_as_resolved": "0.95 eV"}}}, "known_limit": "Our DFT code often warns that a k-mesh, which is shifted off Γ, lacks the crystal's symmetry. For 107 bulk crystals with that warning, the HSE06 gaps were within 0.1 eV of VASP's. Its effect on the slabs is untested.", "warnings": ["Only those faces of Y₂O₃ that have small cells were tried, so it may have one of lower energy.", "Nothing tests how far the two crystals would react in time, or whether this interface could be grown. Other faces, endings or oxygen contents can give very different values."], "caution": "Some of these results are doubtful; see the notes after them.", "substrate": {"formula": "Y2O3", "space_group": "Ia-3", "lattice_lengths_A": [10.585, 10.585, 10.585], "face": "(110)", "cells_in_the_ending": 1, "outer_planes_before_relaxing": "YO₃, Y₃O₂ at 0.4 Å, O at 0.6 Å, Y₃O₃ at 2.1 Å", "on_the_relaxed_bare_face": "each element's outermost atom lies at a depth of 0.0 Å for O and 0.2 Å for Y", "hse06_gap_eV": 5.68, "r2scan_rvv10_gap_without_spin_orbit_coupling_eV": 4.61, "spin_orbit_coupling_included": true, "bare_ionisation_energy_eV": 6.1, "bare_electron_affinity_eV": 0.42}, "film": {"formula": "InF3", "space_group": "R-3c", "lattice_lengths_A": [5.083, 5.083, 14.821], "face": "(10-14)", "cells_in_the_ending": 1, "outer_planes_before_relaxing": "F₂, In₂F₂ at 1.0 Å, F₂ at 1.9 Å, F₂ at 2.8 Å", "on_the_relaxed_bare_face": "each element's outermost atom lies at a depth of 0.0 Å for F and 1.6 Å for In", "note": "The lattice lengths are the unstrained crystal's, and the bare levels the strained film's.", "hse06_gap_eV": 6.44, "r2scan_rvv10_gap_without_spin_orbit_coupling_eV": 5.04, "spin_orbit_coupling_included": true, "bare_ionisation_energy_eV": 12.14, "bare_electron_affinity_eV": 5.7}, "fit": "2 cells of InF₃(10-14) on 1 of Y₂O₃(110), with [12-3-1] along [1-1-1], in 79.2 Å² and 212 atoms; the film is strained by +4.1% and −2.4% in the plane and −1.5% along its normal", "values": {"valence_offset_eV": -2.67, "conduction_offset_eV": -1.91, "work_of_separation_J_per_m2": 2.65, "shortest_distance_across_A": 2.08, "interface_dipole_eV": 3.37, "alignment": "staggered (type II), with the lower conduction edge in InF₃ and the higher valence edge in Y₂O₃"}, "standard_errors": {}, "definitions": {"valence_offset_eV": "The film's valence edge less the substrate's.", "conduction_offset_eV": "The film's conduction edge less the substrate's.", "work_of_separation_J_per_m2": "The energy to part the interface into two relaxed slabs, with the film still strained.", "shortest_distance_across_A": "The shortest distance between an atom of the substrate and one of the film.", "interface_dipole_eV": "How far joining raises the film's levels against the substrate's, from where a common vacuum level puts them."}, "search": ["the learned potential PET-MAD, with D3's dispersion, relaxed 32 placings of 2 pairs of endings, and has a work of separation of 2.70 J/m² for this one", "Y₂O₃ ends, before relaxing and in one cell of its face, in YO₃, Y₃O₂ at 0.4 Å, O at 0.6 Å, Y₃O₃ at 2.1 Å", "InF₃ ends, before relaxing and in one cell of its face, in F₂, In₂F₂ at 1.0 Å, F₂ at 1.9 Å, F₂ at 2.8 Å"], "other_endings": ["in the same DFT with Y₂O₃ ending in Y₃O₃, YO₃ at 0.4 Å, YO₃ at 1.9 Å, Y₃O₂ at 2.2 Å, which ranks 0.13 J/m² behind: valence offset −2.63 eV, conduction offset −1.87 eV, dipole +3.59 eV and work of separation 2.52 J/m², with a bare ionisation energy of 5.93 eV for Y₂O₃ and In–O nearest across (its joined cell's furthest atom, of F, moved 1.59 Å; less sure, for a rearranged joined cell and a rearranged bare slab)"], "bonding": "shortest distance across 2.08 Å (In–O, the film's atom first); contacts within 1.17 times their covalent radii and 0.7 Å of both atoms' shortest: In–O 7.6 per nm² at 2.08–2.24 Å, F–Y 12.6 per nm² at 2.16–2.46 Å", "structure": {"cell_A": [[9.167, 0.0, 0.0], [-3.056, 8.643, 0.0], [0.0, 0.0, 50.4]], "symbols": "Y O O O Y Y O O O Y O Y O O Y Y O O Y O Y O O O Y Y O O O Y O Y O O Y Y O O Y O Y O O O Y Y O O O Y O Y O O Y Y O O Y O Y O O O Y Y O O O Y O Y O O Y Y O O Y O Y O O O Y Y O O O Y O Y O O Y Y O O Y O F F In In F F F F F F In In F F F F F F In In F F F F F F In In F F F F F F In In F F F F F F In In F F F F F F In In F F F F F F In In F F F F F F In In F F F F F F In In F F F F F F In In F F F F F F In In F F F F F F In In F F F F F F In In F F F F", "substrate_atoms": 100, "positions_from_the_learned_potential_A": [[1.74, 5.12, 6.75], [5.42, 8.01, 6.72], [5.15, 0.82, 6.71], [3.93, 5.14, 6.79], [4.38, 2.93, 6.96], [-1.75, 7.26, 6.97], [6.49, 3.27, 7.1], [2.05, 3.07, 7.04], [-0.43, 5.52, 6.92], [7.31, 1.18, 7.13], [-0.76, 8.55, 8.33], [4.39, 6.61, 8.33], [2.04, 6.4, 8.46], [-0.49, 2.27, 8.62], [-1.5, 4.28, 8.58], [1.5, 8.62, 8.65], [6.6, 6.33, 8.74], [4.02, 2.17, 8.98], [1.69, 2.01, 8.94], [6.79, 0.09, 8.99], [-1.33, 7.4, 10.35], [6.59, 3.25, 10.4], [4.07, 5.61, 10.38], [-0.47, 5.26, 10.48], [1.73, 5.68, 10.58], [7.82, 1.37, 10.56], [2.05, 3.47, 10.65], [0.84, 7.84, 10.72], [0.85, 0.79, 10.74], [4.4, 3.39, 10.8], [3.92, 8.64, 12.11], [7.44, 4.46, 12.19], [-2.33, 6.71, 12.19], [3.78, 1.84, 12.35], [4.58, 6.48, 12.43], [1.53, 2.16, 12.43], [-0.73, 2.48, 12.51], [2.33, 6.25, 12.67], [1.73, 8.5, 12.67], [5.25, 4.33, 12.75], [7.84, 0.94, 14.06], [2.19, 3.52, 14.14], [-0.86, 5.12, 14.15], [0.99, 0.85, 14.22], [-1.73, 7.28, 14.3], [4.38, 2.96, 14.3], [0.47, 7.7, 14.38], [5.12, 7.38, 14.46], [5.64, 1.08, 14.46], [1.33, 5.54, 14.54], [5.38, 4.23, 15.85], [1.33, 2.3, 15.93], [8.17, 2.12, 15.93], [2.58, 6.62, 16.09], [4.58, 0.0, 16.17], [-1.53, 4.32, 16.17], [3.53, 2.02, 16.25], [-2.06, 6.52, 16.41], [4.78, 6.34, 16.41], [0.73, 4.41, 16.49], [4.78, 3.1, 17.8], [0.47, 7.56, 17.88], [0.99, 1.27, 17.89], [5.64, 0.94, 17.96], [7.84, 1.36, 18.04], [1.73, 5.68, 18.04], [5.12, 7.79, 18.13], [6.97, 3.52, 18.2], [3.92, 5.13, 18.21], [-1.73, 7.7, 18.29], [0.89, 4.32, 19.6], [4.38, 0.14, 19.69], [3.82, 2.4, 19.67], [6.83, 6.18, 19.82], [1.55, 2.17, 19.9], [4.56, 6.48, 19.95], [2.31, 6.8, 20.03], [8.44, 1.94, 20.13], [-1.3, 4.21, 20.13], [2.21, 0.01, 20.24], [1.75, 5.23, 21.67], [5.24, 7.84, 21.65], [5.18, 0.81, 21.66], [4.05, 5.2, 21.69], [4.42, 3.01, 21.8], [-1.71, 7.3, 21.8], [6.65, 3.4, 21.87], [2.14, 2.95, 21.88], [-0.47, 5.45, 21.86], [7.39, 1.23, 21.98], [-0.82, 8.54, 23.53], [4.47, 6.76, 23.5], [2.19, 6.51, 23.52], [-0.51, 2.11, 23.56], [-1.37, 4.32, 23.6], [4.54, 0.02, 23.71], [6.66, 6.25, 23.63], [4.02, 2.21, 23.89], [1.72, 2.13, 23.89], [6.7, 0.23, 23.95], [0.53, 4.92, 43.69], [1.73, 0.1, 43.69], [3.6, 4.07, 42.2], [0.49, 6.16, 42.2], [-1.54, 6.54, 42.05], [-0.49, 1.54, 42.07], [6.98, 3.67, 41.33], [2.0, 3.11, 41.32], [1.41, 0.36, 40.41], [0.2, 5.15, 40.41], [-1.43, 4.31, 39.46], [1.65, 2.19, 39.45], [-0.38, 2.53, 39.43], [6.73, 6.1, 39.42], [2.05, 3.99, 38.52], [6.17, 3.33, 38.52], [-0.59, 4.9, 37.64], [1.35, 1.2, 37.64], [2.83, 4.56, 36.68], [-0.23, 6.72, 36.68], [3.87, 2.78, 36.69], [7.9, 2.01, 36.67], [6.25, 4.2, 35.71], [1.25, 3.59, 35.72], [0.57, 0.85, 34.85], [-0.55, 5.79, 34.84], [7.04, 4.82, 33.88], [0.93, 2.66, 33.89], [8.08, 3.04, 33.9], [2.95, 2.28, 33.88], [1.29, 4.47, 32.92], [5.46, 3.86, 32.93], [-1.33, 5.43, 32.05], [0.6, 1.73, 32.05], [2.09, 5.08, 31.09], [-0.97, 7.24, 31.09], [3.12, 3.31, 31.1], [7.16, 2.54, 31.09], [5.5, 4.73, 30.13], [0.51, 4.12, 30.13], [-0.2, 1.41, 29.2], [-1.22, 6.23, 29.28], [6.31, 5.35, 28.37], [0.22, 3.27, 28.29], [7.35, 3.57, 28.38], [2.12, 2.5, 28.06], [0.89, 5.02, 27.3], [-1.09, 8.09, 27.26], [6.8, 5.73, 26.42], [-0.4, 2.86, 26.31], [1.68, 5.64, 25.44], [-1.62, 7.44, 25.3], [2.37, 3.56, 25.65], [6.51, 3.03, 25.09], [0.94, 0.94, 25.6], [0.96, 4.26, 23.77], [6.64, 0.6, 43.69], [4.78, 4.42, 43.69], [-2.52, 8.39, 42.2], [6.6, 1.84, 42.2], [4.57, 2.21, 42.05], [2.56, 5.86, 42.07], [0.87, 7.99, 41.33], [5.05, 7.44, 41.32], [4.46, 4.68, 40.41], [6.31, 0.83, 40.41], [1.62, 8.63, 39.46], [4.7, 6.51, 39.45], [2.68, 6.85, 39.43], [3.67, 1.78, 39.42], [5.11, 8.31, 38.52], [0.06, 7.66, 38.52], [5.53, 0.58, 37.64], [4.41, 5.52, 37.64], [8.94, 0.24, 36.68], [5.89, 2.4, 36.68], [-2.24, 7.1, 36.69], [1.79, 6.34, 36.67], [0.13, 8.52, 35.71], [4.31, 7.91, 35.72], [3.62, 5.17, 34.85], [5.56, 1.46, 34.84], [3.99, 0.5, 33.88], [3.98, 6.98, 33.89], [1.97, 7.37, 33.9], [6.0, 6.6, 33.88], [7.4, 0.15, 32.92], [-0.65, 8.18, 32.93], [4.78, 1.11, 32.05], [3.66, 6.05, 32.05], [8.2, 0.76, 31.09], [5.14, 2.92, 31.09], [6.18, 7.63, 31.1], [1.05, 6.86, 31.09], [2.44, 0.41, 30.13], [3.56, 8.44, 30.13], [2.98, 5.7, 29.28], [4.73, 1.91, 29.26], [3.23, 0.79, 28.3], [3.38, 7.52, 28.3], [1.37, 7.77, 28.37], [5.39, 7.19, 28.36], [6.86, 0.61, 27.11], [4.77, 4.2, 27.43], [4.19, 1.36, 26.52], [3.28, 6.46, 26.48], [7.88, 1.19, 25.38], [4.5, 3.2, 25.69], [5.42, 7.74, 25.42], [-0.39, 5.7, 25.07], [4.31, 4.91, 24.59], [0.94, 7.66, 25.63]], "relaxed_positions_A": [[1.74, 5.12, 6.75], [5.42, 8.01, 6.72], [5.15, 0.82, 6.71], [3.93, 5.14, 6.79], [4.38, 2.93, 6.96], [-1.75, 7.26, 6.97], [6.49, 3.27, 7.1], [2.05, 3.07, 7.04], [-0.43, 5.52, 6.92], [7.31, 1.18, 7.13], [-0.76, 8.55, 8.33], [4.39, 6.61, 8.33], [2.04, 6.4, 8.46], [-0.49, 2.27, 8.62], [-1.5, 4.28, 8.58], [1.5, 8.62, 8.65], [6.6, 6.33, 8.74], [4.02, 2.17, 8.98], [1.69, 2.01, 8.94], [6.79, 0.09, 8.99], [-1.33, 7.4, 10.35], [6.59, 3.25, 10.4], [4.07, 5.61, 10.38], [-0.47, 5.26, 10.48], [1.73, 5.68, 10.58], [7.82, 1.37, 10.56], [2.05, 3.47, 10.65], [0.84, 7.84, 10.72], [0.85, 0.79, 10.74], [4.4, 3.39, 10.8], [3.92, 8.64, 12.11], [7.44, 4.46, 12.19], [-2.33, 6.71, 12.19], [3.78, 1.84, 12.35], [4.58, 6.48, 12.43], [1.53, 2.16, 12.43], [-0.73, 2.48, 12.51], [2.33, 6.25, 12.67], [1.73, 8.5, 12.67], [5.25, 4.33, 12.75], [7.84, 0.94, 14.06], [2.19, 3.52, 14.14], [-0.86, 5.12, 14.15], [0.99, 0.85, 14.22], [-1.73, 7.28, 14.3], [4.38, 2.96, 14.3], [0.47, 7.7, 14.38], [5.12, 7.38, 14.46], [5.64, 1.08, 14.46], [1.33, 5.54, 14.54], [5.38, 4.23, 15.85], [1.33, 2.3, 15.93], [8.17, 2.12, 15.93], [2.58, 6.62, 16.09], [4.58, 0.0, 16.17], [-1.53, 4.32, 16.17], [3.53, 2.02, 16.25], [-2.06, 6.52, 16.41], [4.78, 6.34, 16.41], [0.73, 4.41, 16.49], [4.78, 3.1, 17.8], [0.47, 7.56, 17.88], [0.99, 1.27, 17.89], [5.64, 0.94, 17.96], [7.84, 1.36, 18.04], [1.73, 5.68, 18.04], [5.12, 7.79, 18.13], [6.97, 3.52, 18.2], [3.92, 5.13, 18.21], [-1.73, 7.7, 18.29], [0.89, 4.32, 19.62], [4.38, 0.13, 19.68], [3.82, 2.4, 19.67], [6.82, 6.18, 19.83], [1.55, 2.17, 19.88], [4.56, 6.48, 19.93], [2.31, 6.8, 20.03], [8.45, 1.94, 20.14], [-1.3, 4.21, 20.12], [2.21, 0.01, 20.24], [1.75, 5.23, 21.65], [5.24, 7.84, 21.66], [5.18, 0.8, 21.66], [4.05, 5.21, 21.71], [4.41, 3.01, 21.78], [-1.72, 7.29, 21.79], [6.65, 3.4, 21.87], [2.14, 2.96, 21.87], [-0.47, 5.45, 21.86], [7.39, 1.22, 21.97], [-0.82, 8.55, 23.49], [4.48, 6.76, 23.49], [2.18, 6.51, 23.54], [-0.51, 2.11, 23.57], [-1.37, 4.32, 23.58], [4.53, 0.02, 23.69], [6.67, 6.25, 23.64], [4.02, 2.22, 23.89], [1.72, 2.13, 23.86], [6.69, 0.23, 23.96], [0.52, 4.92, 43.69], [1.71, 0.1, 43.7], [3.58, 4.07, 42.2], [0.48, 6.16, 42.21], [-1.56, 6.53, 42.06], [-0.5, 1.54, 42.07], [6.97, 3.67, 41.33], [1.99, 3.11, 41.32], [1.4, 0.36, 40.41], [0.19, 5.15, 40.41], [-1.44, 4.31, 39.46], [1.64, 2.18, 39.46], [-0.39, 2.53, 39.44], [6.72, 6.1, 39.42], [2.04, 3.98, 38.53], [6.16, 3.33, 38.52], [-0.6, 4.9, 37.64], [1.34, 1.2, 37.64], [2.82, 4.56, 36.68], [-0.24, 6.72, 36.68], [3.86, 2.78, 36.69], [7.89, 2.01, 36.68], [6.23, 4.2, 35.72], [1.24, 3.59, 35.72], [0.56, 0.84, 34.85], [-0.56, 5.78, 34.85], [7.03, 4.82, 33.89], [0.92, 2.66, 33.89], [8.07, 3.04, 33.9], [2.94, 2.28, 33.88], [1.28, 4.46, 32.92], [5.45, 3.86, 32.93], [-1.34, 5.43, 32.06], [0.59, 1.73, 32.06], [2.07, 5.08, 31.1], [-0.98, 7.24, 31.1], [3.11, 3.31, 31.11], [7.15, 2.54, 31.09], [5.49, 4.73, 30.13], [0.5, 4.12, 30.14], [-0.2, 1.44, 29.25], [-1.24, 6.21, 29.31], [6.29, 5.34, 28.36], [0.22, 3.28, 28.28], [7.36, 3.59, 28.42], [2.14, 2.52, 28.12], [0.93, 5.02, 27.33], [-1.14, 8.08, 27.3], [6.73, 5.78, 26.44], [-0.4, 2.84, 26.34], [1.65, 5.62, 25.42], [-1.58, 7.43, 25.28], [2.36, 3.54, 25.66], [6.52, 3.04, 25.11], [0.98, 0.94, 25.6], [0.97, 4.26, 23.76], [6.63, 0.59, 43.69], [4.77, 4.42, 43.7], [-2.53, 8.39, 42.2], [6.59, 1.84, 42.21], [4.56, 2.21, 42.06], [2.55, 5.86, 42.07], [0.86, 7.99, 41.33], [5.04, 7.43, 41.32], [4.45, 4.68, 40.41], [6.3, 0.82, 40.41], [1.61, 8.63, 39.46], [4.69, 6.51, 39.46], [2.67, 6.85, 39.44], [3.66, 1.78, 39.42], [5.1, 8.3, 38.53], [0.05, 7.65, 38.52], [5.51, 0.58, 37.64], [4.4, 5.52, 37.64], [8.93, 0.23, 36.68], [5.87, 2.39, 36.68], [-2.25, 7.1, 36.69], [1.78, 6.33, 36.68], [0.12, 8.52, 35.72], [4.3, 7.91, 35.72], [3.61, 5.17, 34.85], [5.55, 1.46, 34.85], [3.98, 0.5, 33.89], [3.97, 6.98, 33.89], [1.96, 7.36, 33.9], [5.99, 6.6, 33.88], [7.39, 0.14, 32.92], [-0.66, 8.18, 32.93], [4.77, 1.11, 32.06], [3.65, 6.05, 32.06], [8.19, 0.76, 31.1], [5.13, 2.92, 31.1], [6.17, 7.63, 31.11], [1.04, 6.86, 31.09], [2.43, 0.41, 30.13], [3.55, 8.44, 30.14], [2.97, 5.72, 29.31], [4.71, 1.88, 29.3], [3.2, 0.78, 28.28], [3.36, 7.54, 28.29], [1.35, 7.77, 28.39], [5.37, 7.18, 28.42], [6.88, 0.62, 27.14], [4.76, 4.17, 27.44], [4.22, 1.35, 26.55], [3.2, 6.53, 26.47], [7.89, 1.18, 25.37], [4.5, 3.19, 25.68], [5.44, 7.75, 25.42], [-0.43, 5.58, 25.17], [4.27, 4.94, 24.66], [0.78, 7.64, 25.59]], "largest_force_eV_per_A": 0.055}, "notes_on_the_results": {"warnings": ["The joined cell has rearranged, moving an atom of F in InF₃ by 2.6 Å, and another search could end elsewhere.", "Alone, the slab of InF₃ has rearranged, moving an atom of F by 1.3 Å. Its bare levels are that slab's, and the work is measured against it.", "The calculated cell of InF₃ differs in shape from its measured one by over 5%, so the fit and the strains may not be the real crystal's."]}, "run_times": ["structure search with the learned potential PET-MAD and D3 (212 atoms): 653 s on 16 vCPUs (Intel Xeon).", "r²SCAN+rVV10 potentials and edges of a bulk crystal in our DFT code, 2 runs (8 to 40 atoms): 9 to 10 s each on 16 vCPUs (AMD EPYC).", "HSE06 band edges of a bulk crystal in our DFT code (40 atoms): 12 s on 60 vCPUs (AMD EPYC).", "HSE06 band edges of a bulk crystal in our DFT code (8 atoms): 8 s on 16 vCPUs (Intel Xeon).", "r²SCAN+rVV10 relaxation of a slab in our DFT code, 5 runs (100 to 212 atoms): 44 to 734 s each on 16 vCPUs (AMD EPYC, Intel Xeon).", "r²SCAN+rVV10 single point of a slab in our DFT code, 2 runs (212 atoms): 258 to 286 s each on 60 vCPUs (Intel Xeon).", "r²SCAN+rVV10 single point of a slab in our DFT code, 3 runs (100 to 112 atoms): 77 to 129 s each on 16 vCPUs (AMD EPYC, Intel Xeon)."]}